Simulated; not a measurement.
{"formula": "Na3PaHf2Te6", "space_group": "P-1", "property": "magnetic ground state among collinear orders", "method": {"name": "r²SCAN+rVV10", "program": "dft", "known_error": "On compounds of Ce, Yb and the actinides in our tests, it told rightly whether a magnet has a net moment or is an antiferromagnet in 29 of 41, and gave moments to 30 of 43 that have no magnetic order. Its competing phases and elements may have used any of our builds. Put on one zero, their energies agreed within 0.13 meV per atom in nine of ten, but about one magnetic run in fifty ended in another state."}, "notes": ["The moments are spins alone, and a site's is that within a sphere whose radius is about 0.4 of its atom's shortest bond.", "The values with spin–orbit coupling rest on a further run, with no atom moved and the spins started along c. All the others leave it out.", "Few compounds of Pa have been made, so a missing competing phase is likelier than usual.", "A partly filled 5f shell has several states in r²SCAN, and a calculation can end in one that is up to 0.1 eV per atom above the lowest, with another gap and another ranking of the magnetic orders. In our tests, r²SCAN's volumes for metals with moments on uranium, plutonium or americium ran from 6% too small to 15% too large. An order of the 5f electrons can distort a crystal far more here than it really does: in our tests it strained a cubic one by 3.5%.", "DFT can miss strong correlation in the 5f bands of protactinium, so the real states at the Fermi level may be quite different.", "r²SCAN+rVV10 can give a metal moments that are too large, or that the real one lacks, and can choose the wrong order."], "caution": "Some of these results are doubtful; see the notes after them.", "structure": {"cell": {"a": 7.192, "b": 7.193, "c": 8.036, "alpha": 72.51, "beta": 81.47, "gamma": 60.03}, "sites": [["Na", "1a", 0, 0, 0], ["Na", "2i", 0.3127, 0.3531, 0.0051], ["Pa", "1g", 0, 0.5, 0.5], ["Hf", "2i", 0.3531, 0.8492, 0.5012], ["Te", "2i", 0.0032, 0.7785, 0.7235], ["Te", "2i", 0.3451, 0.0744, 0.7462], ["Te", "2i", 0.352, 0.5807, 0.274]], "relaxed_in": "r²SCAN+rVV10", "starting_structure": "a calculated one from the Alexandria database"}, "values": {"magnetic_order": "antiferromagnetic", "kind_of_order_is_decided_in_this_method": true, "net_moment_μB_per_formula_unit": 0.0, "site_moments_μB": {"Pa": [1.25, -1.25], "Hf": [0.46, -0.46]}, "with_spin_orbit": {"sizes_of_spin_moments_μB": {"Pa": 1.11, "Hf": 0.46}}, "without_it_on_the_same_k_points": {"sizes_of_spin_moments_μB": {"Pa": 1.25, "Hf": 0.46}}, "list_of_orders": [{"order": "parallel spins", "energy_meV_per_magnetic_atom": 0}, {"order": "spins opposed in none of the Hf–Hf pairs at 3.97 Å and all at 7.94 Å", "energy_meV_per_magnetic_atom": 1.3}, {"order": "the ground state's order (spins opposed in half of the Hf–Hf pairs at 3.97 Å and half at 7.94 Å)", "energy_meV_per_magnetic_atom": 5.6}, {"order": "spins opposed in all of the Hf–Hf pairs at 3.97 Å and none at 7.94 Å (0.2 μB on Hf)", "energy_meV_per_magnetic_atom": 8.9}]}, "ground_state": {"method": "r²SCAN+rVV10", "program": "dft", "energy_above_hull_meV_per_atom": 53}, "notes_on_the_results": {"notes": ["By their coarse meshes of k-points, the list's energies can be several meV off.", "The crystal's relaxation began in space group C2/m with 12 atoms in the primitive cell, and didn't keep that symmetry.", "The moments on protactinium are the spins alone, without the orbital moment, which opposes the spin and is usually as large or larger. The real moments on protactinium, and their order, may be quite different, and in many such metals they vanish.", "Spins are parallel out to 4.06 Å, and opposed in all of the Hf–Hf pairs at 4.37 Å and in all of the Hf–Pa pairs at 4.38 Å. The spins form (110) layers 1.8 to 2.4 Å apart, three up and three down.", "This is the lowest state found from 12 collinear starts. The list's distances and energies, per Pa or Hf atom, are from rougher runs with fewer k-points, on the structure relaxed from parallel spins. With the two compared states relaxed and with the full k-points, this state lies 14.4 meV per Pa or Hf atom below parallel spins. The list leaves out further states, from +11.0 up.", "This order ends lower than in the list, after a relaxation that strains the crystal by up to 1.6% and shifts atoms by up to 0.22 Å.", "Spin–orbit coupling takes the ground state's density of states at the Fermi level from 0.24 to 0.29 per eV per atom."]}}